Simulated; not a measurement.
{"formula": "ZnBr2·2H2O", "space_group": "Immm", "property": "electric field gradients and quadrupole couplings", "method": {"name": "r²SCAN+rVV10", "program": "dft", "known_error": "In our tests on 74 crystals, 83 quadrupole couplings of various elements lay typically 10% from the measured ones, and within 25% four times in five, though small ones can be far off."}, "notes": ["The gradients are for atoms at rest. Vzz is the tensor's principal value of largest size. A coupling is the size of eQVzz/h, for the isotope's tabulated quadrupole moment Q (Stone, IAEA, INDC(NDS)-0833, 2021). A site's number counts its element's sites in the structure's order.", "Our tests had no ²H. Where water or a CH₃, NH₃ or NH₄ group turns, a measured coupling is an average, and can be far smaller.", "The remaining notes are on the crystal's structure and ground state.", "In a crystal of molecules, the gap in r²SCAN+rVV10 was typically 35 to 45% narrower than by G₀W₀ in our tests."], "structure": {"cell": {"a": 7.594, "b": 10.61, "c": 10.109}, "sites": [["Zn", "2a", 0, 0, 0], ["Zn", "4h", 0, 0.1506, 0.5], ["O", "4g", 0, 0.1961, 0], ["O", "8m", 0.1868, 0, 0.149], ["H", "8l", 0, 0.2484, 0.0788], ["H", "16o", 0.264, 0.0727, 0.1578], ["Br", "4f", 0.2544, 0.5, 0], ["Br", "8l", 0, 0.2853, 0.3108]], "relaxed_in": "r²SCAN+rVV10", "starting_structure": "a measured one from the Crystallography Open Database"}, "values": {"sites": {"Zn1": {"Vzz_1e21_V_per_m2": 2.79, "asymmetry": 0.52, "isotope": "67Zn", "quadrupole_coupling_size_MHz": 8.22, "highest_NQR_line_MHz": 2.35}, "Zn2": {"Vzz_1e21_V_per_m2": 2.38, "asymmetry": 0.15, "isotope": "67Zn", "quadrupole_coupling_size_MHz": 7.02, "highest_NQR_line_MHz": 2.09}, "O1": {"Vzz_1e21_V_per_m2": -16.1, "asymmetry": 0.63, "isotope": "17O", "quadrupole_coupling_size_MHz": 9.96, "highest_NQR_line_MHz": 2.8}, "O2": {"Vzz_1e21_V_per_m2": -15.2, "asymmetry": 0.65, "isotope": "17O", "quadrupole_coupling_size_MHz": 9.41, "highest_NQR_line_MHz": 2.64}, "H1": {"Vzz_1e21_V_per_m2": 3.97, "asymmetry": 0.13, "isotope": "2H", "quadrupole_coupling_size_MHz": 0.274, "highest_NQR_line_MHz": 0.215}, "H2": {"Vzz_1e21_V_per_m2": 3.85, "asymmetry": 0.13, "isotope": "2H", "quadrupole_coupling_size_MHz": 0.266, "highest_NQR_line_MHz": 0.208}, "Br1": {"Vzz_1e21_V_per_m2": -26.0, "asymmetry": 0.02, "Vzz_axis": "along c", "isotope": "79Br", "quadrupole_coupling_size_MHz": 194, "highest_NQR_line_MHz": 97.2}, "Br2": {"Vzz_1e21_V_per_m2": 23.1, "asymmetry": 0.08, "Vzz_axis": "towards a neighbouring Zn", "isotope": "79Br", "quadrupole_coupling_size_MHz": 173, "highest_NQR_line_MHz": 86.4}}}, "ground_state": {"method": "r²SCAN+rVV10", "program": "dft", "energy_above_hull_meV_per_atom": 1, "magnetic_order": "none"}, "notes_on_the_results": {"notes": ["By Löwdin's projections, Br1's p orbital along the axis of Vzz holds 1.98 electrons, and the two across it 1.82 each on average; Br2's p orbital along the axis of Vzz holds 1.77 electrons, and the two across it 1.92 each on average. These counts move charge from anions to cations, so they compare only between sites with like neighbours, and to about 0.03 electron. In our tests an imbalance of under 0.2 electron followed the gradient poorly.", "The remaining notes are on the crystal's structure and ground state.", "Its volume ends 5% smaller than in the measured structure from which it began. The calculation leaves out thermal and zero-point expansion."]}, "run_times": {"this_property": ["r²SCAN+rVV10 single point with electric field gradients (27 atoms, 96 k-points): 7 s on 16 vCPUs (AMD EPYC).", "r²SCAN+rVV10 single point (27 atoms, 96 k-points): 23 s on 16 vCPUs (Intel Xeon).", "Together these used 8.0 vCPU-minutes."]}}